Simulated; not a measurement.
{"formula": "InIBr", "space_group": "C2", "property": "effective masses", "method": {"name": "r²SCAN+rVV10 without spin–orbit coupling or phonons, as the bare bands' conductivity masses, averaged over each edge's carriers at 300 K", "program": "The DFT code and BoltzTraP2 26.3.1", "known_error": "In our tests against HSE06 with spin–orbit coupling, r²SCAN's mean masses were 8% off for the electrons of 12 semiconductors and 13% off for the holes of nine, which were mostly too light."}, "notes": ["A carrier's mass is the harmonic mean over directions.", "The distance to the next band is the least at one k-point, among the states within 0.1 eV of the edge.", "Spin–orbit coupling on its heavy atoms can change the masses markedly.", "Coordinates of k are in the reciprocal axes of the conventional cell.", "The remaining notes are on the crystal's structure and ground state.", "The gap of a halide in r²SCAN+rVV10 is typically 25 to 35% too narrow, by our tests."], "structure": {"cell": {"a": 10.109, "b": 8.607, "c": 7.113, "beta": 129.55}, "sites": [["In", "2a", 0, 0, 0], ["In", "2a", 0, 0.494, 0], ["I", "4c", 0.1855, 0.3218, 0.4153], ["Br", "4c", 0.1878, 0.6728, 0.9735]], "relaxed_in": "r²SCAN+rVV10", "starting_structure": "a calculated one from the Alexandria database"}, "values": {"electron_mass_mₑ": 2.9, "electron_masses_by_direction_mₑ": {"at 21° from the normal to the ab plane": 2.5, "along b": 2.6, "along [10−1]": 3.8}, "electron_density_of_states_mass_mₑ": 6.5, "effective_density_of_conduction_states_at_300_K_per_cm3": 4.2e+20, "conduction_bottom_at": "near k = (0.71, 0.43, −0.32)", "distance_to_the_next_conduction_band_eV": 0.95, "hole_mass_mₑ": 0.62, "hole_masses_by_direction_mₑ": {"along b": 0.44, "at 19° from [101]": 0.66, "at 6° from [10−1]": 0.91}, "hole_density_of_states_mass_mₑ": 0.63, "effective_density_of_valence_states_at_300_K_per_cm3": 1.2e+19, "valence_top_at": "zone-boundary point k = (0, 1, 0)", "distance_to_the_next_valence_band_eV": 0.86}, "ground_state": {"method": "r²SCAN+rVV10", "program": "dft", "energy_above_hull_meV_per_atom": 41, "magnetic_order": "none"}, "run_times": {"this_property": ["r²SCAN+rVV10 single point with band energies, 3 runs (6 atoms, 36 k-points): from 8 s (bands at 1 k-point) to 16 s (bands at 72 k-points) on 4 vCPUs (AMD EPYC), summing to 33 s.", "r²SCAN+rVV10 single point with band energies, 4 runs (6 atoms, 36 k-points): from 11 s (bands at 279 k-points) to 29 s (bands at 320 k-points) on 16 vCPUs, summing to 75 s.", "BoltzTraP2, band interpolation and Boltzmann transport (6 atoms, 2 bands, 583 irreducible k-points): 22 s on 4 vCPUs (Intel Xeon).", "Together these used 24 vCPU-minutes."]}}